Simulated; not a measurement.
{"formula": "Zr2Mn3Al", "space_group": "P6_3/mmc", "property": "Bader charges", "method": {"name": "r²SCAN, with Bader's analysis of the density", "program": "our DFT code", "known_error": "In our tests on over 100 crystals, our DFT code's and VASP's mean charges of an element differed by 0.01 e in the median, and by about 0.3 e at most, in perchlorates, where our DFT code's match a calculation with all the electrons."}, "notes": ["A Bader charge is not an oxidation state: in a salt it's usually smaller, and in an alloy it also counts how the atoms share the space.", "Our own script averages the atoms' charges, and gives any maximum of the density on a bond between two like atoms of a non-metal or metalloid to those atoms.", "Electrons between the atoms, as in an electride, count as an atom's unless the density has a maximum there.", "The remaining notes are on the crystal's structure and ground state.", "A non-collinear magnetic order, of which none was calculated, may be lower.", "r²SCAN can give a metal moments that are too large, or that the real one lacks, and can choose the wrong order.", "r²SCAN's large moments on Mn made several metals' volumes over 5% too large in our tests."], "caution": "The crystal's structure or ground state is in some doubt; see the notes after the results.", "values": {"mean_charges_e": {"Zr": 1.12, "Mn": -0.71, "Al": -0.12}, "mean_basin_volumes_Å3": {"Zr": 16.4, "Mn": 17.6, "Al": 15.7}}, "structure": {"cell": {"a": 5.249, "c": 8.503}, "sites": [["Zr", "4f", "1/3", "2/3", 0.0672], ["Mn", "6h", 0.8287, 0.6574, 0.25], ["Al", "2a", 0, 0, 0]], "relaxed_in": "r²SCAN", "starting_structure": "a calculated one from the Open Quantum Materials Database"}, "ground_state": {"method": "r²SCAN", "program": "our DFT code", "energy_above_hull_meV_per_atom": 17, "magnetic_order": "antiferromagnetic", "kind_of_order_is_decided_in_this_method": false}, "notes_on_the_results": {"notes": ["The remaining notes are on the crystal's structure and ground state.", "The magnetic order is undecided, since the lowest states are too close to rank with confidence.", "In its magnetic order, a distortion strains the crystal by up to 1.9% and shifts atoms by up to 0.03 Å, which is averaged out in the structure that is given."]}, "run_times": {"this_property": ["Our DFT code, r²SCAN single point with Bader charges (12 atoms, 500 k-points, spin-polarised): 76 s on 16 vCPUs (AMD EPYC)."]}}